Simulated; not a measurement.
{"formula": "BaY2Se4", "space_group": "Pnma", "property": "effective masses", "method": {"name": "r²SCAN+rVV10 without spin–orbit coupling or phonons, as the bare bands' conductivity masses, averaged over each edge's carriers at 300 K", "program": "The DFT code and BoltzTraP2 26.3.1", "known_error": "In our tests against HSE06 with spin–orbit coupling, r²SCAN's mean masses were 8% off for the electrons of 12 semiconductors and 13% off for the holes of nine, which were mostly too light."}, "notes": ["A carrier's mass is the harmonic mean over directions.", "The distance to the next band is the least at one k-point, among the states within 0.1 eV of the edge.", "The remaining notes are on the crystal's structure and ground state.", "The gap in r²SCAN+rVV10 is typically 20 to 30% too narrow, by our tests."], "structure": {"cell": {"a": 12.729, "b": 4.182, "c": 15.1}, "sites": [["Ba", "4c", 0.2408, 0.25, 0.1645], ["Y", "4c", 0.0648, 0.25, 0.3915], ["Y", "4c", 0.0795, 0.25, 0.9003], ["Se", "4c", 0.0855, 0.25, 0.5773], ["Se", "4c", 0.2935, 0.25, 0.8363], ["Se", "4c", 0.3733, 0.25, 0.5253], ["Se", "4c", 0.4762, 0.25, 0.2832]], "relaxed_in": "r²SCAN+rVV10", "starting_structure": "a calculated one from the Materials Project"}, "values": {"electron_mass_mₑ": 0.51, "electron_masses_by_direction_mₑ": {"along b": 0.29, "along c": 0.64, "along a": 1.1}, "electron_density_of_states_mass_mₑ": 0.58, "effective_density_of_conduction_states_at_300_K_per_cm3": 1.1e+19, "conduction_bottom_at": "Γ", "distance_to_the_next_conduction_band_eV": 0.23, "hole_mass_mₑ": 0.75, "hole_masses_by_direction_mₑ": {"along a": 0.35, "along c": 1.4, "along b": 2.1}, "hole_density_of_states_mass_mₑ": 1.1, "effective_density_of_valence_states_at_300_K_per_cm3": 2.9e+19, "valence_top_at": "Γ", "distance_to_the_next_valence_band_eV": 0.03}, "ground_state": {"method": "r²SCAN+rVV10", "program": "dft", "energy_above_hull_meV_per_atom": 0, "magnetic_order": "none"}, "run_times": {"this_property": ["r²SCAN+rVV10 single point with band energies, 6 runs (28 atoms, 12 k-points): from 25 s (bands at 24 k-points) to 3.0 min (bands at 320 k-points) on 16 vCPUs (AMD EPYC), summing to 11 min.", "r²SCAN+rVV10 single point with band energies (28 atoms, 12 k-points, bands at 1 k-point): 32 s on 4 vCPUs (AMD EPYC).", "BoltzTraP2, band interpolation and Boltzmann transport (28 atoms, 11 bands, 517 irreducible k-points): 10 s on 4 vCPUs (AMD EPYC).", "Together these used 3.0 vCPU-hours."]}}